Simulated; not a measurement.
{"formula": "CaPtAgGa2", "space_group": "P4/nmm", "property": "plasma frequency and Fermi velocity", "method": {"name": "r²SCAN", "program": "The DFT code and BoltzTraP2 26.3.1", "known_error": "In our tests on 28 metals, its plasma frequencies missed the measured ones by 13% in the median and were mostly too high, most of all in the magnets Fe and FeSn, at 1.7 and 2.6 times the measured."}, "notes": ["BoltzTraP2 interpolated the bands from 1672 irreducible k-points. The sums over the Fermi surface are at 300 K, without spin–orbit coupling. The plasma frequency is Drude's, unscreened. All electrons are taken to have one mean free path λ, which isn't calculated. Correlations that make electrons heavier are left out."], "structure": {"origin_choice": 2, "cell": {"a": 4.26, "c": 10.816}, "sites": [["Ca", "2c", 0.25, 0.25, 0.262], ["Pt", "2c", 0.25, 0.25, 0.6274], ["Ag", "2a", 0.75, 0.25, 0], ["Ga", "2b", 0.75, 0.25, 0.5], ["Ga", "2c", 0.25, 0.25, 0.8543]], "relaxed_in": "r²SCAN", "starting_structure": "a calculated one from the Open Quantum Materials Database"}, "values": {"plasma_frequency_eV": 5.4, "rms_fermi_velocity_1e5_m_per_s": 6.78, "resistivity_times_mean_free_path_1e-16_ohm_m2": 11.9, "lowest_plasma_frequency_eV": 4.25, "highest_plasma_frequency_eV": 5.9, "resistivity_times_mean_free_path_along_best_axis_1e-16_ohm_m2": 9.91, "resistivity_times_mean_free_path_along_worst_axis_1e-16_ohm_m2": 20.3}, "ground_state": {"method": "r²SCAN", "program": "dft", "energy_above_hull_meV_per_atom": 24, "magnetic_order": "none"}, "notes_on_the_results": {"notes": ["The plasma frequency is 5.90 eV in the ab plane and 4.25 along c, with a root mean square of 5.40. On their own k-mesh, these sums have 0.48 states per eV and atom at the Fermi level.", "The resistivity times λ is 9.91 × 10⁻¹⁶ Ω m² in the ab plane and 20.3 along c, with a harmonic mean of 11.9."]}, "run_times": {"this_property": ["r²SCAN single point with band energies (10 atoms, 256 k-points, bands at 50 k-points): 21 s on 4 vCPUs (AMD EPYC).", "r²SCAN single point with band energies, 9 runs (10 atoms, 256 k-points): from 13 s (bands at 252 k-points) to 25 s (bands at 836 k-points) on 16 vCPUs (AMD EPYC), summing to 2.6 min.", "BoltzTraP2, band interpolation and Boltzmann transport, 5 runs (10 atoms, 10 bands): from 6 s (50 irreducible k-points) to 27 s (1,672 irreducible k-points) on 4 vCPUs (AMD EPYC), summing to 61 s.", "Together these used 48 vCPU-minutes."]}}